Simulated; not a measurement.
{"material": "amorphous HfSiO₄", "defect": "Ge in place of Hf", "method": "These results are calculated by density functional theory, in the hybrid HSE06 unless a key names another functional. The film is modelled by 6 periodic cells, with no surface, which were chosen from 8 for a low energy, a wide gap and few dangling bonds. First the learned potential PET-MAD-S 1.6 quenched them from the melt at about 70 K/ps, with springs to keep hot anions from pairing. r²SCAN then aged each by keeping whichever of over 100 local disturbances lowered it, and r²SCAN+rVV10 relaxed it to zero stress. Plain r²SCAN then relaxed its atoms once more. Each site is a random Hf atom of a cell. The film only relaxes about the defect, and isn't melted or annealed with it, so an impurity that was there during growth may be bonded otherwise. Our plane-wave PAW DFT code relaxed each charge at fixed volume and spin, first in r²SCAN (500 eV) from distorted starts and from the neighbouring charges' structures, and then in HSE06 (450 eV) from the best of those, at Γ. Spin–orbit coupling and zero-point motion are left out. Charged cells have Kumagai and Oba's correction, and vertical levels that of Gake et al., both in our own code, with the film's dielectric constants from perturbation theory in r²SCAN, at Γ in one to three of its cells.", "known_error": "In our tests, mostly on vacancies, H and main-group guests in oxides and nitrides, a site's thermodynamic level in HSE06 moved by 0.05 eV in VASP at the same structures (root mean square), by 0.2 in a cell four times as large, and by 0.2 with 60% more starts, which moved a mean of six sites by 0.1. Most hardly moved, and a few by 1 eV or more. Those starts moved HSE06's vertical levels by 0.4 eV, and formation energies in both HSE06 and r²SCAN by 0.2, apart from two sites in Si₃N₄. Where we compared them, HSE06's gaps of such cells lay from about 1.5 eV under measured ones (SiO₂ and AlN) to about 1 over (Nb₂O₅), so whether a level near an edge is in a real film's gap isn't settled.", "check_against_measurements": "In HSE06, eleven vertical levels in amorphous oxides were 0.9 eV from measured absorption, photoemission and detrapping energies (root mean square), which misses our bar of 0.6, though an absorption also has the attraction that these leave out. The error in a change was 1.2 eV, against 2.1 for predicting none. HSE06's thermodynamic levels in two silicate glasses failed against redox potentials in melts: under 80% of pairs were in order, and changes were worse than predicting none. A melt compensates each charge and these cells don't, and the errors follow the defect's charge, by about 1 eV for each unit.", "definitions": "A level is the Fermi level at which two relaxed charges are equal in energy, whatever barrier lies between them. A vertical level keeps the atoms of its first charge, and has no attraction between electron and hole. Each method's edges are its own highest filled and lowest empty levels of the same cell with nothing added. They can be tail states, and they and the film's own traps can lie on the miscoordinated atoms that a fast quench leaves. U is the level at which a charge gains an electron less that at which it loses one. It is given only at sites where every carrier is on or beside the defect, and the spin on the Ge changes in both steps with no bond between anions made or broken, so its mean needn't be the difference of the mean levels. A carrier counts as spread if under about half of it lies in a sphere of 15 atoms' volume. So small a cell can't hold a shallow, hydrogen-like state. A state with no unpaired electron is spin-restricted. Each method has its own state of each charge, which is the lowest that it found, except that one with a spread carrier has to be 0.7 eV lower to count, and one with a carrier trapped elsewhere 0.5 eV. Charges that weren't tried can be lower, as the film itself can trap further carriers. A bond is any contact within 0.45 Å of the covalent radii's sum that no third atom bridges at over 80°. Formation energies have the Fermi level at the method's own valence edge, and exchange atoms with Ge and hcp Hf. They leave out what the glass itself gained, where undoing the defect shows a gain. If the Ge held all the change, its formal valence would be the charge plus 4. An atom's spin or share is that in its Voronoi cell.", "charges_tried": ["+1", "0", "−1", "−2"], "site": "4 of 6", "place_angstrom": [8.24, 10.66, 5.15], "bonds_of_the_Hf_that_was_there_in_r2scan": "O at 1.92, O at 2.11, O at 2.13, O at 2.16, O at 2.18, O at 2.20 Å", "the_host_cells_atoms_by_number_of_bonds_in_r2scan": {"Hf": {"5": 4, "6": 9, "7": 5}, "O": {"2": 37, "3": 33, "4": 2}, "Si": {"4": 18}}, "structure_before_relaxing_made_from_the_r2scan_host": {"lattice_angstrom": [[11.671, 0.136, -0.065], [0.136, 11.793, 0.113], [-0.066, 0.114, 11.023]], "positions_angstrom": {"Hf1": [11.41, 11.2, 8.56], "Hf2": [4.65, 9.94, 5.41], "Hf3": [6.62, 8.73, 2.95], "Hf4": [5.67, 0.86, 3.98], "Hf5": [9.27, 8.8, 1.05], "Hf6": [10.23, 3.2, 1.16], "Hf7": [3.83, 8.27, 1.97], "Hf8": [5.29, 6.45, 5.55], "Hf9": [5.61, 5.52, 9.22], "Hf10": [6.31, 8.98, 8.08], "Hf11": [10.28, 2.3, 8.36], "Hf12": [6.39, 11.01, 0.47], "Hf13": [5.71, 2.35, 0.66], "Hf14": [7.97, 11.83, 8.65], "Hf15": [9.15, 7.39, 5.7], "Hf16": [7.79, 4.68, 6.71], "Hf17": [9.25, 2.15, 4.93], "O18": [7.54, 10.64, 6.95], "O19": [0.67, 1.09, 8.43], "O20": [11.48, 3.58, 7.49], "O21": [1.17, 6.86, 9.68], "O22": [1.81, 2.32, 6.34], "O23": [0.93, 4.69, 5.54], "O24": [10.71, 7.82, 8.32], "O25": [3.38, 10.98, 4.02], "O26": [9.76, 3.53, 10.1], "O27": [8.96, 8.13, 10.3], "O28": [9.8, 1.26, 1.34], "O29": [9.29, 5.88, 3.7], "O30": [0.27, 10.84, 6.74], "O31": [4.72, 10.29, 7.57], "O32": [9.98, 5.2, 1.3], "O33": [6.14, 0.87, 2.03], "O34": [3.28, 0.73, 7.89], "O35": [2.2, 9.01, 2.75], "O36": [5.1, 0.8, 10.74], "O37": [0.75, 9.47, 9.25], "O38": [7.55, 3.04, 0.27], "O39": [1.28, 7.79, 7.23], "O40": [2.63, 3.85, 2.88], "O41": [7.49, 4.55, 8.91], "O42": [5.82, 8.44, 6.19], "O43": [0.48, 3.04, 1.47], "O44": [7.77, 3.82, 4.8], "O45": [8.24, 8.19, 7.69], "O46": [6.71, 10.28, 9.63], "O47": [8.19, 11.91, 10.83], "O48": [2.85, 3.02, 0.34], "O49": [10.01, 11.86, 4.85], "O50": [3.21, 7.4, 0.32], "O51": [4.95, 3.49, 9.88], "O52": [6.02, 0.78, 8.04], "O53": [11.15, 2.63, 5.03], "O54": [9.58, 10.19, 8.83], "O55": [1.72, 5.28, 0.78], "O56": [2.62, 9.2, 5.48], "O57": [9.0, 2.96, 6.75], "O58": [11.02, 7.04, 5.2], "O59": [4.76, 8.36, 3.94], "O60": [8.16, 2.05, 8.95], "O61": [5.77, 5.23, 7.15], "O62": [3.35, 5.34, 9.81], "O63": [4.64, 2.51, 4.15], "O64": [10.49, 0.72, 9.95], "O65": [5.55, 7.44, 8.97], "O66": [5.17, 9.63, 1.46], "O67": [9.67, 0.57, 7.51], "O68": [6.45, 5.68, 0.0], "O69": [5.45, 6.95, 2.13], "O70": [7.2, 4.95, 2.42], "O71": [1.85, 6.92, 4.72], "O72": [10.32, 10.45, 0.78], "O73": [4.59, 5.15, 4.21], "O74": [0.56, 10.4, 4.23], "O75": [7.75, 9.99, 1.79], "O76": [9.26, 3.27, 3.03], "O77": [0.17, 5.55, 3.18], "O78": [9.28, 5.81, 6.89], "O79": [6.27, 10.54, 4.17], "O80": [7.31, 6.32, 5.37], "O81": [7.77, 7.42, 1.72], "O82": [2.49, 3.04, 8.75], "O83": [10.49, 7.73, 2.14], "O84": [10.0, 9.55, 5.61], "O85": [8.04, 8.71, 4.37], "O86": [7.51, 0.94, 4.7], "O87": [4.97, 3.69, 1.9], "O88": [4.8, 0.22, 5.76], "O89": [3.67, 6.99, 6.59], "Si90": [9.37, 8.56, 8.81], "Si91": [6.72, 6.18, 1.47], "Si92": [3.33, 3.66, 9.94], "Si93": [0.61, 7.98, 8.66], "Si94": [10.43, 6.18, 2.49], "Si95": [9.82, 11.92, 0.34], "Si96": [11.12, 10.73, 5.34], "Si97": [4.7, 0.16, 7.4], "Si98": [4.22, 3.85, 3.33], "Si99": [2.11, 9.98, 4.02], "Si100": [0.49, 3.26, 6.1], "Si101": [2.05, 1.76, 7.84], "Si102": [0.53, 5.99, 4.7], "Si103": [2.3, 6.34, 10.68], "Si104": [8.12, 3.38, 9.85], "Si105": [1.89, 3.8, 1.45], "Si106": [8.33, 4.56, 3.47], "Si107": [2.34, 7.66, 6.06], "Ge108": [8.24, 10.66, 5.15]}}, "gap_in_hse06_ev": 5.93, "gap_in_r2scan_ev": 4.77, "levels": [{"charges": "+1/0", "above_valence_edge_in_hse06_ev": 0.8, "below_conduction_edge_in_hse06_ev": 5.13, "above_valence_edge_in_r2scan_ev": 0.09, "notes_on_hse06": ["Here a carrier lies mainly on the film's atoms beyond the defect's first neighbours at charge +1, in a trap that the film has anyway or that the defect made."]}, {"charges": "0/−1", "above_valence_edge_in_hse06_ev": 3.81, "below_conduction_edge_in_hse06_ev": 2.12, "above_valence_edge_in_r2scan_ev": 2.95}, {"charges": "−1/−2", "above_valence_edge_in_hse06_ev": 3.46, "below_conduction_edge_in_hse06_ev": 2.48, "above_valence_edge_in_r2scan_ev": 2.67}, {"charges": "0/−2", "above_valence_edge_in_hse06_ev": 3.64, "below_conduction_edge_in_hse06_ev": 2.3, "above_valence_edge_in_r2scan_ev": 2.81}], "vertical_levels": [{"from_charge": "0", "to_charge": "−1", "above_valence_edge_in_hse06_ev": 5.91, "below_conduction_edge_in_hse06_ev": 0.03}, {"from_charge": "−1", "to_charge": "0", "above_valence_edge_in_hse06_ev": 1.6, "below_conduction_edge_in_hse06_ev": 4.33}, {"from_charge": "−1", "to_charge": "−2", "above_valence_edge_in_hse06_ev": 4.91, "below_conduction_edge_in_hse06_ev": 1.02}, {"from_charge": "−2", "to_charge": "−1", "above_valence_edge_in_hse06_ev": 2.07, "below_conduction_edge_in_hse06_ev": 3.87}], "u_by_charge_in_hse06_ev": {"−1": -0.36}, "states_in_hse06": [{"charge": "+1", "unpaired_electrons": 1, "carriers": "some trapped elsewhere in the film", "lowest_of_the_charges_tried_at_fermi_levels": "below 0.80 eV", "formation_energy_in_r2scan_ev": 6.84, "correction_included_in_hse06_ev": 0.02, "bonds_of_the_added_Ge": "O at 1.76, O at 1.81, O at 1.87, O at 1.96, O at 2.03 Å", "atoms_with_most_spin": [{"atom": "O36", "spin": 0.77, "from_the_added_atom_angstrom": 6.6, "bonds": "Hf at 2.09, Hf at 2.11 Å"}, {"atom": "O33", "spin": 0.22, "from_the_added_atom_angstrom": 4.6, "bonds": "Hf at 2.08, Hf at 2.12, Hf at 2.30 Å"}], "other_minima": [{"uncorrected_energy_over_this_in_hse06_ev": 0.08, "unpaired_electrons": 1}, {"uncorrected_energy_over_this_in_hse06_ev": 0.62, "unpaired_electrons": 1, "carriers": "on or beside the defect"}], "unpaired_electrons_tried_in_either_method": [1], "starts": {"HSE06": 4, "r²SCAN": 9}, "largest_force_ev_per_angstrom": 0.026, "relaxed_positions_of_atoms_that_moved_over_0.15_angstrom": {"Hf13": [5.58, 2.53, 0.63], "O23": [0.74, 4.63, 5.49], "O25": [3.14, 10.95, 4.11], "O33": [5.97, 0.86, 1.82], "O36": [4.91, 0.79, 10.85], "O43": [0.59, 2.94, 1.42], "O48": [3.03, 3.01, 0.34], "O49": [9.97, 11.72, 4.94], "O53": [11.11, 2.47, 5.07], "O63": [4.76, 2.48, 4.05], "O71": [1.88, 6.79, 4.83], "O74": [0.43, 10.15, 4.27], "O79": [5.88, 10.57, 3.92], "O80": [7.34, 6.45, 5.29], "O84": [9.96, 9.52, 5.87], "O85": [8.05, 9.2, 4.41], "O86": [7.59, 0.68, 4.63], "O87": [5.03, 3.84, 1.92], "Si96": [11.13, 10.61, 5.45], "Si99": [2.0, 9.84, 4.06], "Ge108": [8.47, 10.68, 5.35]}}, {"charge": "0", "unpaired_electrons": 0, "lowest_of_the_charges_tried_at_fermi_levels": "above 0.80 eV and below 3.64 eV", "formation_energy_in_r2scan_ev": 6.93, "bonds_of_the_added_Ge": "O at 1.75, O at 1.79, O at 1.86, O at 1.96, O at 1.99 Å", "unpaired_electrons_tried_in_either_method": [0], "starts": {"HSE06": 2, "r²SCAN": 10}, "largest_force_ev_per_angstrom": 0.038, "relaxed_positions_of_atoms_that_moved_over_0.15_angstrom": {"Hf2": [4.51, 10.03, 5.4], "Hf3": [6.62, 9.03, 3.1], "Hf7": [3.88, 8.15, 1.86], "O21": [1.02, 6.75, 9.75], "O23": [0.69, 4.59, 5.43], "O25": [3.1, 10.84, 4.11], "O35": [2.22, 8.72, 2.81], "O39": [1.3, 7.63, 7.32], "O49": [10.04, 11.68, 4.92], "O50": [3.07, 7.62, 0.13], "O53": [11.14, 2.41, 5.06], "O55": [1.84, 5.38, 0.89], "O56": [2.63, 8.99, 5.53], "O59": [4.9, 8.17, 3.85], "O68": [6.65, 5.74, -0.08], "O69": [5.05, 6.55, 1.79], "O71": [1.84, 6.75, 4.82], "O74": [0.44, 9.98, 4.29], "O79": [5.83, 10.67, 3.99], "O80": [7.37, 6.46, 5.36], "O81": [7.46, 7.52, 1.86], "O83": [10.3, 7.72, 2.16], "O84": [10.0, 9.53, 5.96], "O85": [8.08, 9.26, 4.49], "O86": [7.65, 0.68, 4.8], "O89": [3.71, 6.82, 6.63], "Si96": [11.18, 10.57, 5.45], "Si99": [2.02, 9.67, 4.06], "Si107": [2.36, 7.47, 6.15], "Ge108": [8.53, 10.71, 5.45]}}, {"charge": "−1", "unpaired_electrons": 1, "carriers": "on or beside the defect", "formation_energy_in_r2scan_ev": 9.88, "correction_included_in_hse06_ev": 0.34, "bonds_of_the_added_Ge": "O at 1.80, O at 1.86, O at 1.89 Å", "atoms_with_most_spin": [{"atom": "Ge108", "spin": 0.51}], "unpaired_electrons_tried_in_either_method": [1], "starts": {"HSE06": 1, "r²SCAN": 15}, "largest_force_ev_per_angstrom": 0.02, "relaxed_positions_of_atoms_that_moved_over_0.15_angstrom": {"Hf4": [5.82, 0.88, 3.97], "O23": [0.94, 4.84, 5.69], "O25": [3.23, 10.96, 4.05], "O42": [5.67, 8.41, 6.16], "O49": [10.26, 12.09, 4.86], "O53": [11.16, 2.89, 5.0], "O74": [0.49, 10.25, 4.23], "O79": [6.13, 10.57, 4.06], "O85": [7.93, 8.71, 4.49], "O86": [7.53, 1.17, 4.74], "O89": [3.6, 6.86, 6.59], "Ge108": [8.27, 10.41, 5.24]}}, {"charge": "−2", "unpaired_electrons": 0, "carriers": "on or beside the defect", "lowest_of_the_charges_tried_at_fermi_levels": "above 3.64 eV", "formation_energy_in_r2scan_ev": 12.55, "correction_included_in_hse06_ev": 0.99, "bonds_of_the_added_Ge": "O at 1.96, O at 1.96, O at 2.12 Å", "unpaired_electrons_tried_in_either_method": [0, 2], "starts": {"HSE06": 1, "r²SCAN": 18}, "largest_force_ev_per_angstrom": 0.026, "relaxed_positions_of_atoms_that_moved_over_0.15_angstrom": {"O23": [0.94, 4.87, 5.73], "O25": [3.18, 10.98, 4.09], "O44": [7.88, 3.94, 4.82], "O49": [10.31, 12.11, 4.96], "O53": [11.15, 2.96, 4.97], "O74": [0.46, 10.23, 4.28], "O79": [5.99, 10.57, 3.96], "O85": [7.95, 8.59, 4.41], "O86": [7.48, 1.35, 4.68], "O89": [3.62, 6.85, 6.6], "Si100": [0.47, 3.4, 6.15]}}]}